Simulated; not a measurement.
{"formula": "NaAg(BF4)2", "space_group": "R-3", "property": "relaxed structure and formation energy", "method": {"name": "r²SCAN", "program": "dft", "known_error": "On oxides and halides in our tests, it missed measured formation enthalpies by 0.07 eV per atom and volumes by 1% on average. Its competing phases and elements may have used any of our builds. Put on one zero, their energies agreed within 0.13 meV per atom in nine of ten, but about one magnetic run in fifty ended in another state."}, "notes": ["The hull is built from a list of measured and predicted phases of these elements, in the same method. Most of those were relaxed by a learned potential and then loosely by DFT, which in a few left the potential's cell as it was.", "In our tests the cohesive energies of 22 transition metals missed by 0.4 eV per atom on average, and a compound carries its elements' errors in proportion.", "A label such as F1 counts that element's sites, in the structure's order.", "The formation energy is relative to bcc Na, fcc Ag, α-rhombohedral B and F₂ molecules.", "Our list of phases has no other structure of this formula, so none was compared.", "r²SCAN puts Cu's and Ag's filled d levels too high, so such a compound's gap is typically 1 to 2 eV too narrow, and can close."], "values": {"formation_energy_eV_per_atom": -2.826, "energy_above_hull_meV_per_atom": 22, "cohesive_energy_eV_per_atom": 4.77, "band_gap_eV": 4.46, "gap_is_direct": true, "least_direct_gap_eV": 4.46, "density_g_per_cm3": 3.69, "volume_Å3_per_atom": 11.41, "magnetic_order": "none", "dimensions_of_bonding": 3, "is_polar": false, "nearest_neighbours_Å": {"B–F": 1.4, "Na–F": 2.4, "Ag–F": 2.63}, "neighbours": {"Na": "12 F (6 at 2.40 and 6 at 2.91 Å)", "Ag": "14 F (6 at 2.63, 2 at 3.03 and 6 at 3.10 Å)", "B": "4 F at 1.40 Å", "F1": "1 B at 1.40 Å, 3 Na at 2.91 Å and 1 Ag at 3.03 Å", "F2": "1 B at 1.40 Å, 1 Na at 2.40 Å and 2 Ag at 2.63 and 3.10 Å"}, "shortest_distances_of_other_pairs_Å": {"Na–B": 3.18, "Ag–B": 3.43}, "lowest_mixture_of_other_formulas": [{"formula": "AgBF4", "space_group": "Pnma", "share_of_atoms": 0.5, "formation_energy_eV_per_atom": -2.519, "structure_is_from": "the Materials Project"}, {"formula": "NaBF4", "space_group": "Cmcm", "share_of_atoms": 0.5, "formation_energy_eV_per_atom": -3.178, "structure_is_from": "the Materials Project"}], "energy_above_that_mixture_meV_per_atom": 22}, "structure": {"cell": {"a": 5.031, "c": 18.737}, "sites": [["Na", "3a", 0, 0, 0], ["Ag", "3b", 0, 0, 0.5], ["B", "6c", 0, 0, 0.264], ["F", "6c", 0, 0, 0.3385], ["F", "18f", 0.0358, 0.4655, 0.4276]], "relaxed_in": "r²SCAN", "before_relaxation": {"source": "a calculated one from the Alexandria database", "space_group": "R-3", "cell": {"a": 5.13, "c": 19.661}, "sites": [["Na", "3a", 0, 0, 0], ["Ag", "3b", 0, 0, 0.5], ["B", "6c", 0, 0, 0.2628], ["F", "6c", 0, 0, 0.3344], ["F", "18f", 0.0411, 0.4549, 0.4278]]}}, "notes_on_the_results": {"notes": ["DFT reaches this structure both by itself and after a learned potential has taken the relaxation's first steps. No distortion of lower symmetry was looked for, except any that an order of spins or orbitals brings, so the crystal may be unstable against one.", "Through its 12 F, Na shares faces with 6 Ag, and edges with 6 Na and 6 B. Through its 14 F, Ag shares faces with 6 Na, edges with 6 Ag and 6 B, and corners with 2 B. Through its 4 F, B shares edges with 3 Na and 3 Ag, and a corner with 1 Ag.", "No moments survive from a start with parallel spins.", "The band gap is direct, at Γ. The valence bands are as high at the zone-boundary point k = (0, 0, 1.5), to within 0.01 eV. Here k is in the reciprocal axes of the conventional cell."]}, "run_times": {"relaxation_and_ground_state": ["The learned potential PET-MAD, first guess at the structure, which DFT may not use (12 atoms): 15 s on 4 vCPUs (Intel Xeon).", "r²SCAN single point, 2 runs (12 atoms, 81 k-points, spin-polarised): 6 to 9 s each on 4 vCPUs (Intel Xeon).", "r²SCAN relaxation, 3 runs (12 atoms): from 10 s (49 k-points, 7 steps) to 13 s (81 k-points, 10 steps) on 4 vCPUs (Intel Xeon), summing to 33 s.", "r²SCAN relaxation (12 atoms, 320 k-points, 2 steps): 9 s on 16 vCPUs (Intel Xeon).", "r²SCAN single point with band energies, 2 runs (12 atoms, 81 k-points): 6 s (bands at 35 k-points) and 12 s (bands at 91 k-points) on 4 vCPUs (Intel Xeon).", "Together these used 7.8 vCPU-minutes."]}}